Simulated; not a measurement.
{"formula": "Ba4Ga2O7", "space_group": "P2_1/c", "property": "point defect", "of": {"defect": "interstitial O"}, "method": {"name": "HSE06 supercell at one k-point, with the atoms held where r²SCAN left them after a search in PBEsol, and corrected for its size", "program": "VASP 6.6.1, with our DFT code for the band gap and the permittivities, and pydefect 0.10.1 for the correction", "known_error": "This sort of defect wasn't checked systematically, but donors' levels deeper than 0.1 eV were 0.3 eV from measured ones on average, and anion vacancies' 0.5 eV."}, "notes": ["Only its likeliest places were calculated, so a lower one may have been missed.", "The remaining notes are on the crystal's structure and ground state.", "The gap in r²SCAN is typically 20 to 30% too narrow, by our tests."], "caution": "Some of these results are doubtful; see the notes after them.", "values": {"stable_charges": null, "transition_levels": null}, "structure": {"cell": {"a": 17.72, "b": 10.683, "c": 7.293, "beta": 98.77}, "sites": [["Ba", "4e", 0.0773, 0.0841, 0.6754], ["Ba", "4e", 0.0964, 0.7144, 0.5066], ["Ba", "4e", 0.2452, 0.2142, 0.9566], ["Ba", "4e", 0.2503, 0.5452, 0.7945], ["Ba", "4e", 0.4043, 0.7365, 0.5486], ["Ba", "4e", 0.4194, 0.1044, 0.6696], ["Ga", "4e", 0.0661, 0.0737, 0.2036], ["Ga", "4e", 0.2652, 0.5599, 0.299], ["Ga", "4e", 0.4106, 0.071, 0.187], ["O", "2a", 0, 0, 0], ["O", "4e", 0.0064, 0.6559, 0.1816], ["O", "4e", 0.1001, 0.5682, 0.8381], ["O", "4e", 0.1418, 0.1848, 0.1793], ["O", "4e", 0.1827, 0.5344, 0.4186], ["O", "4e", 0.2609, 0.0613, 0.6176], ["O", "4e", 0.2842, 0.7196, 0.2319], ["O", "4e", 0.3445, 0.1773, 0.2837], ["O", "4e", 0.3524, 0.0023, 0.9682], ["O", "4e", 0.4254, 0.5638, 0.8481], ["O", "4e", 0.4946, 0.1603, 0.1497]], "relaxed_in": "r²SCAN", "starting_structure": "a measured one from the Crystallography Open Database"}, "ground_state": {"method": "r²SCAN", "program": "our DFT code", "energy_above_hull_meV_per_atom": 0, "magnetic_order": "none"}, "notes_on_the_results": {"notes": ["Charges from +2 to −2 were calculated, in a supercell of 156 atoms whose images lie 12.9 Å apart. There, at one mean-value k-point, away from Γ, VASP relaxed 16 defect structures with PBEsol, and then, with r²SCAN, the best at each charge that the defect held. A relaxation stops, often at its first step in the second functional, once it is predicted to gain under 4 meV more in the first or 8 meV in the second, and that gain is counted. One that runs out of steps may have up to 50 meV left. The size correction (after Kumagai and Oba) uses a static permittivity taken as 22 to 23 by axis. In our DFT code's perturbation theory with r²SCAN a polar vibration is too near zero in frequency to fix the permittivity, and that vibration is taken as real and very soft.", "VASP then ran HSE06 on five of the defect's structures and on the perfect cell, with the atoms held. Those are the states that were stable in r²SCAN or might become so, and the hybrid hasn't tested any other charge. The valence-band top is the perfect cell's highest level, moved by r²SCAN's step from its k-point to the true top, and the gap of 5.0 eV is HSE06's by our DFT code.", "Its levels in HSE06 aren't settled, since not every run finished soundly.", "Counting from the valence-band top, the study from r²SCAN's energies, in the same gap, has (+2/+1) at 0.38 eV; (+1/0) at 0.87 eV; (0/−2) at 2.00 eV. Not all of that study's levels are settled.", "These further numbers aren't settled. By HSE06's own states, at +1, 0, −1 and −2, (+1/0) lies 0.56 eV above the valence-band top, and (0/−2) lies 2.14 eV above the valence-band top."]}, "run_times": {"this_property": ["Our DFT code, r²SCAN single point (78 atoms, 12 k-points): 63 s on 4 vCPUs (Intel Xeon 6975P-C).", "Our DFT code, HSE06 single point with band energies (78 atoms, 4 k-points, bands at 1 k-point): 11 min on 32 vCPUs (AMD EPYC).", "Our DFT code, r²SCAN single point with band energies (78 atoms, 16 k-points, bands at 4 k-points): 1.9 min on 16 vCPUs (Intel Xeon).", "Our DFT code, r²SCAN DFPT Γ-point phonons, permittivity and Born charges with their ground state (78 atoms, 12 k-points, further k-points of its own for the field's response): 18 min on 16 vCPUs (AMD EPYC).", "pydefect, finite-size charge corrections, 19 runs: 2 to 3 s each on 4 vCPUs, summing to 52 s.", "Its runs, timed or not, include those on the perfect crystal, and the semilocal search for the defect's structures."]}}